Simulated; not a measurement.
{"material": "Pm-3m ScPt₃(110) on I4/mcm V₅Si₃(110)", "family": "joints between two conductors", "design": {"substrate": "V5Si3", "film": "ScPt3", "fit": 1}, "method": "One abrupt interface between two stoichiometric slabs in vacuum, at 0 K, with the film strained to the substrate. Indices are on the axes of each space group's standard setting. Each crystal was relaxed beforehand in r²SCAN+rVV10 in VASP. The learned potential PET-MAD ranked its faces and endings, and with D3 chose the arrangement, and but for magnetic metals and some other magnets set the film's thinning and inner displacements and each slab's far face, which DFT holds as they are. r²SCAN+rVV10 in our DFT code (PAW, 480 eV, dipole correction) relaxed up to 6 Å on each side of the interface, and the same atoms of each slab alone, for up to three pairs of endings. The values are those of the pair with the highest work of separation less the cost of its two cuts, which is the potential's less what the bare slabs gain in DFT.", "check_against_measurements": {"summary": "The works were compared with published values for 30 pairs. The 6 pairs of solid elements, whose values rest on estimated surface energies, were 0.27 J/m² off (root mean square), but the 24 of a metal on a carbide, nitride or boride, mostly measured as liquid drops and then raised by 28% (the median by which the solid metals' calculated surface energies exceed their liquids' measured surface tensions), were 1.3 J/m² too high on average, and their differences hardly beat predicting none (1.15 against 1.26 J/m²). The work functions of 41 faces, nearly all of elements, were 0.31 eV off, and 0.11 eV too low on average. Works between other compounds, and the distance, are unchecked. About a fifth of the library was added after this comparison: most of its magnets, ordered alloys and semimetals, every crystal of over 24 atoms, and those with Pr, Nd or a noble gas.", "properties": {"work of separation": {"bar": "missed, with an error in a change of 1.18 J/m², against a bar of 0.45 and 1.44 for predicting no change", "least_change_taken_as_resolved": "1.45 J/m²"}, "contact potential": {"bar": "missed, with an error in a change of 0.41 eV, against a bar of 0.30 and 0.82 for predicting no change", "least_change_taken_as_resolved": "0.45 eV"}}}, "warnings": ["Nothing tests how far the two crystals would react in time, or whether this interface could be grown. Other faces, endings or oxygen contents can give very different values."], "substrate": {"formula": "V5Si3", "space_group": "I4/mcm", "lattice_lengths_A": [9.34, 9.34, 4.69], "face": "(110)", "cells_in_the_ending": 1, "outer_planes_before_relaxing": "V₂Si, V₂ at 1.0 Å, V₂Si₂ at 2.3 Å", "on_the_relaxed_bare_face": "each element's outermost atom lies at a depth of 0.0 Å for Si and 0.1 Å for V", "bare_work_function_eV": 4.15}, "film": {"formula": "ScPt3", "space_group": "Pm-3m", "lattice_lengths_A": [3.973, 3.973, 3.973], "face": "(110)", "cells_in_the_ending": 1, "outer_planes_before_relaxing": "Pt₂, ScPt at 1.4 Å, Pt₂ at 2.8 Å", "on_the_relaxed_bare_face": "each element's outermost atom lies at a depth of 0.0 Å for Pt and 1.2 Å for Sc", "note": "The lattice lengths are the unstrained crystal's, and the bare levels the strained film's.", "bare_work_function_eV": 4.78}, "fit": "4 cells of ScPt₃(110) on 3 of V₅Si₃(110), with [1-1-1] along [1-1-1], in 92.9 Å² and 176 atoms; the film is strained by +2.2% and +1.8% in the plane and −1.2% along its normal", "values": {"work_of_separation_J_per_m2": 4.81, "shortest_distance_across_A": 2.3, "contact_potential_eV": 0.63}, "standard_errors": {"work_of_separation_J_per_m2": 0.02, "contact_potential_eV": 0.29, "shortest_distance_across_A": 0.01}, "definitions": {"work_of_separation_J_per_m2": "The energy to part the interface into two relaxed slabs, with the film still strained.", "shortest_distance_across_A": "The shortest distance between an atom of the substrate and one of the film.", "contact_potential_eV": "The film's work function less the substrate's, on the bare faces that join.", "standard_errors": "Rough allowances for tied endings, a field in a slab, charge in r²SCAN's bands or a semimetal's gap on the k-mesh. They aren't statistical, and leave out the method's own error."}, "search": ["the learned potential PET-MAD, with D3's dispersion, relaxed 48 placings of 6 pairs of endings, and has a work of separation of 5.16 J/m² for this one", "V₅Si₃ ends, before relaxing and in one cell of its face, in V₂Si, V₂ at 1.0 Å, V₂Si₂ at 2.3 Å", "ScPt₃ ends, before relaxing and in one cell of its face, in Pt₂, ScPt at 1.4 Å, Pt₂ at 2.8 Å"], "other_endings": ["in the same DFT with V₅Si₃ ending in Si, V₂Si at 1.0 Å, V₂ at 2.0 Å (the cut goes through a plane of Si₂, and leaves it partly filled, with Si), which ranks 0.13 J/m² behind: contact potential +0.04 eV and work of separation 4.77 J/m², with a bare work function of 4.74 eV for V₅Si₃ and Pt–Si nearest across (its joined cell's furthest atom, of Si, moved 1.93 Å; less sure, for a rearranged joined cell and a rearranged bare slab)", "in the same DFT with V₅Si₃ ending in Si₂, V₂Si at 1.0 Å, V₂ at 2.0 Å, which ranks 0.47 J/m² behind: contact potential −0.06 eV and work of separation 4.34 J/m², with a bare work function of 4.85 eV for V₅Si₃ and Pt–Si nearest across (its joined cell's furthest atom, of Pt, moved 1.03 Å)", "another pair of endings ties with the first, in this ranking or in the potential's alone, so its values could have come first"], "bonding": "shortest distance across 2.30 Å (Pt–Si, the film's atom first); contacts within 1.17 times their covalent radii and 0.7 Å of both atoms' shortest: Pt–Si 5.4 per nm² at 2.30–2.86 Å, Pt–V 25.8 per nm² at 2.35–3.10 Å", "structure": {"cell_A": [[-2.345, 6.604, 0.0], [-11.726, -6.604, 0.0], [0.0, 0.0, 40.32]], "symbols": "Si Si V V Si V V V V Si Si V V Si V V Si Si V V Si V V V V Si Si V V Si V V Si Si V V Si V V V V Si Si V V Si V V Si Si V V Si V V V V Si Si V V Si V V Si Si V V Si V V V V Si Si V V Si V V Si Si V V Si V V V V Si Si V V Si V V Sc Pt Pt Pt Sc Pt Pt Pt Sc Pt Pt Pt Sc Pt Pt Pt Sc Pt Pt Pt Sc Pt Pt Pt Sc Pt Pt Pt Sc Pt Pt Pt Sc Pt Pt Pt Sc Pt Pt Pt Sc Pt Pt Pt Sc Pt Pt Pt Sc Pt Pt Pt Sc Pt Pt Pt Sc Pt Pt Pt Sc Pt Pt Pt Sc Pt Pt Pt Sc Pt Pt Pt Sc Pt Pt Pt Sc Pt Pt Pt", "substrate_atoms": 96, "positions_from_the_learned_potential_A": [[-3.52, 0.0, 7.16], [-1.17, -0.0, 7.17], [-4.69, 4.63, 8.2], [-4.69, 1.97, 8.19], [-7.04, 3.3, 8.15], [-7.04, 0.99, 9.16], [-4.69, -0.99, 9.15], [-8.2, 3.3, 10.44], [-5.87, 3.3, 10.43], [-2.34, -1.11, 10.47], [-4.69, 1.11, 10.47], [-4.69, -0.99, 11.79], [-7.04, 0.99, 11.79], [-7.04, 3.3, 12.65], [-4.69, 1.98, 12.76], [-4.69, 4.63, 12.76], [-1.17, 0.0, 13.76], [-3.52, 0.0, 13.76], [-4.69, -1.97, 14.8], [-7.04, 1.97, 14.8], [-4.77, 3.31, 14.89], [-4.7, 0.98, 15.77], [-2.36, -0.94, 15.73], [-5.86, 3.33, 17.19], [-8.21, 3.27, 17.19], [-4.74, -1.08, 17.16], [-6.99, 1.08, 17.16], [-2.32, -0.84, 18.3], [-4.71, 1.08, 18.45], [-4.37, 3.53, 19.32], [-7.51, 1.57, 19.5], [-4.2, -1.54, 19.51], [-12.9, 0.0, 7.16], [-10.55, -0.0, 7.17], [-11.73, -1.98, 8.2], [-11.73, -4.63, 8.19], [-2.35, 3.3, 8.15], [-2.35, 0.99, 9.16], [-2.34, 5.61, 9.15], [-3.51, 3.3, 10.44], [-1.18, 3.3, 10.43], [-11.73, -1.11, 10.47], [-11.73, -5.5, 10.47], [-2.34, 5.62, 11.79], [-2.35, 0.99, 11.79], [-2.35, 3.3, 12.65], [-11.73, -4.63, 12.76], [-11.73, -1.98, 12.76], [-10.55, 0.0, 13.76], [-12.9, -0.0, 13.76], [-2.37, 4.63, 14.69], [-2.38, 1.99, 14.72], [-11.73, -3.3, 14.81], [-11.78, -5.58, 15.68], [-11.67, -1.03, 15.68], [-12.91, -3.26, 16.96], [-3.53, 3.38, 17.03], [-2.27, 5.56, 16.92], [-2.38, 1.21, 17.04], [-11.64, -0.93, 18.37], [-11.8, -5.67, 18.37], [-11.72, -3.3, 19.07], [-2.23, 2.1, 19.32], [-2.23, 4.73, 19.12], [-8.21, 0.0, 7.16], [-5.86, -0.0, 7.17], [-7.04, -1.98, 8.2], [-9.38, 1.97, 8.19], [-9.38, -3.3, 8.15], [-11.73, 0.99, 9.16], [-9.38, -0.99, 9.15], [-10.55, -3.3, 10.44], [-8.22, -3.3, 10.43], [-7.04, -1.11, 10.47], [-9.38, 1.11, 10.47], [-9.38, -0.99, 11.79], [-11.73, 0.99, 11.79], [-9.38, -3.3, 12.65], [-9.38, 1.98, 12.76], [-7.04, -1.98, 12.76], [-5.86, 0.0, 13.76], [-8.21, 0.0, 13.76], [-9.35, -1.99, 14.72], [-9.36, -4.63, 14.69], [-6.97, -3.31, 14.89], [-9.37, 0.94, 15.73], [-7.03, -0.98, 15.77], [-8.19, -3.38, 17.03], [-10.54, -3.34, 16.96], [-9.34, -1.21, 17.04], [-11.8, 1.04, 16.92], [-7.01, -1.08, 18.47], [-9.4, 0.84, 18.32], [-7.36, -3.54, 19.33], [-9.51, -4.72, 19.1], [-9.49, -2.09, 19.32], [-8.21, -3.28, 33.16], [-8.21, 1.68, 33.04], [-10.53, -4.12, 31.99], [-10.58, 0.87, 31.99], [-8.21, 1.67, 30.46], [-8.21, -3.28, 30.52], [-10.56, 0.85, 29.11], [-10.55, -4.11, 29.12], [-8.21, -3.28, 27.75], [-8.21, 1.67, 27.75], [-10.55, -4.11, 26.36], [-10.55, 0.85, 26.36], [-8.2, 1.67, 24.99], [-8.2, -3.28, 24.98], [-10.55, 0.85, 23.58], [-10.55, -4.11, 23.69], [-8.26, -3.31, 22.25], [-8.17, 1.7, 22.2], [-10.64, -4.07, 21.07], [-10.44, 0.77, 20.77], [-12.9, 0.03, 33.16], [-10.55, -1.63, 33.04], [-3.5, 5.79, 31.99], [-12.92, -2.43, 31.99], [-10.56, -1.63, 30.46], [-12.9, 0.03, 30.52], [-12.91, -2.45, 29.11], [-3.51, 5.8, 29.12], [-12.9, 0.02, 27.75], [-10.55, -1.63, 27.75], [-3.52, 5.8, 26.36], [-12.9, -2.45, 26.36], [-10.53, -1.62, 24.98], [-12.9, 0.02, 24.96], [-12.91, -2.44, 23.68], [-3.53, 5.8, 23.57], [-12.9, 0.01, 22.13], [-10.49, -1.58, 22.2], [-1.3, -0.71, 20.75], [-12.79, -2.5, 21.07], [-3.52, 3.33, 33.16], [-1.17, 1.68, 33.04], [-5.84, 2.49, 31.99], [-3.54, 0.87, 31.99], [-1.18, 1.67, 30.46], [-3.52, 3.33, 30.52], [-3.53, 0.85, 29.11], [-5.86, 2.5, 29.12], [-3.52, 3.32, 27.75], [-1.17, 1.67, 27.75], [-5.86, 2.5, 26.36], [-3.52, 0.85, 26.36], [-1.2, 1.66, 24.98], [-3.54, 3.33, 24.97], [-3.56, 0.84, 23.57], [-5.85, 2.51, 23.61], [-3.46, 3.37, 22.24], [-1.24, 1.62, 22.2], [-5.77, 2.59, 20.87], [-3.62, 0.68, 20.77], [-5.87, 0.03, 33.16], [-3.52, -1.63, 33.04], [-8.19, -0.82, 31.99], [-5.89, -2.43, 31.99], [-3.52, -1.63, 30.46], [-5.86, 0.03, 30.52], [-5.87, -2.45, 29.11], [-8.2, -0.81, 29.12], [-5.86, 0.02, 27.75], [-3.52, -1.63, 27.75], [-8.21, -0.8, 26.36], [-5.86, -2.45, 26.36], [-3.52, -1.62, 24.99], [-5.86, 0.02, 24.98], [-5.88, -2.46, 23.61], [-8.18, -0.79, 23.57], [-5.87, 0.02, 22.21], [-3.56, -1.64, 22.2], [-8.12, -0.63, 20.76], [-5.97, -2.53, 20.87]], "relaxed_positions_A": [[-3.52, 0.0, 7.16], [-1.17, -0.0, 7.17], [-4.69, 4.63, 8.2], [-4.69, 1.97, 8.19], [-7.04, 3.3, 8.15], [-7.04, 0.99, 9.16], [-4.69, -0.99, 9.15], [-8.2, 3.3, 10.44], [-5.87, 3.3, 10.43], [-2.34, -1.11, 10.47], [-4.69, 1.11, 10.47], [-4.69, -0.99, 11.79], [-7.04, 0.99, 11.79], [-7.04, 3.3, 12.65], [-4.69, 1.98, 12.76], [-4.69, 4.63, 12.76], [-1.17, 0.0, 13.76], [-3.52, 0.0, 13.76], [-4.68, -1.95, 14.8], [-7.05, 1.95, 14.8], [-4.75, 3.3, 14.87], [-4.69, 0.99, 15.79], [-2.37, -0.97, 15.74], [-5.85, 3.33, 17.15], [-8.22, 3.28, 17.15], [-4.74, -1.09, 17.17], [-6.99, 1.09, 17.16], [-2.35, -0.84, 18.35], [-4.69, 1.08, 18.46], [-4.38, 3.52, 19.31], [-7.51, 1.59, 19.53], [-4.21, -1.57, 19.54], [-12.9, 0.0, 7.16], [-10.55, -0.0, 7.17], [-11.73, -1.98, 8.2], [-11.73, -4.63, 8.19], [-2.35, 3.3, 8.15], [-2.35, 0.99, 9.16], [-2.34, 5.61, 9.15], [-3.51, 3.3, 10.44], [-1.18, 3.3, 10.43], [-11.73, -1.11, 10.47], [-11.73, -5.5, 10.47], [-2.34, 5.62, 11.79], [-2.35, 0.99, 11.79], [-2.35, 3.3, 12.65], [-11.73, -4.63, 12.76], [-11.73, -1.98, 12.76], [-10.55, 0.0, 13.76], [-12.9, 0.0, 13.76], [-2.36, 4.64, 14.7], [-2.38, 1.98, 14.73], [-11.73, -3.3, 14.8], [-11.75, -5.58, 15.69], [-11.7, -1.03, 15.69], [-12.91, -3.26, 16.95], [-3.53, 3.35, 17.01], [-2.3, 5.55, 16.93], [-2.36, 1.2, 17.05], [-11.69, -0.94, 18.35], [-11.76, -5.66, 18.36], [-11.73, -3.3, 19.09], [-2.21, 2.1, 19.35], [-2.24, 4.72, 19.13], [-8.21, 0.0, 7.16], [-5.86, -0.0, 7.17], [-7.04, -1.98, 8.2], [-9.38, 1.97, 8.19], [-9.38, -3.3, 8.15], [-11.73, 0.99, 9.16], [-9.38, -0.99, 9.15], [-10.55, -3.3, 10.44], [-8.22, -3.3, 10.43], [-7.04, -1.11, 10.47], [-9.38, 1.11, 10.47], [-9.38, -0.99, 11.79], [-11.73, 0.99, 11.79], [-9.38, -3.3, 12.65], [-9.38, 1.98, 12.76], [-7.04, -1.98, 12.76], [-5.86, 0.0, 13.76], [-8.21, 0.0, 13.76], [-9.35, -1.98, 14.73], [-9.37, -4.63, 14.69], [-6.98, -3.3, 14.87], [-9.36, 0.97, 15.74], [-7.04, -0.99, 15.78], [-8.19, -3.35, 17.02], [-10.55, -3.34, 16.95], [-9.36, -1.19, 17.05], [-11.77, 1.06, 16.93], [-7.03, -1.08, 18.46], [-9.38, 0.84, 18.36], [-7.35, -3.52, 19.32], [-9.49, -4.71, 19.12], [-9.51, -2.09, 19.35], [-8.21, -3.28, 33.2], [-8.21, 1.67, 33.08], [-10.53, -4.12, 32.03], [-10.58, 0.86, 32.03], [-8.21, 1.67, 30.5], [-8.21, -3.28, 30.56], [-10.56, 0.85, 29.15], [-10.55, -4.11, 29.15], [-8.21, -3.29, 27.79], [-8.21, 1.67, 27.79], [-10.55, -4.11, 26.4], [-10.55, 0.84, 26.4], [-8.2, 1.66, 25.04], [-8.2, -3.28, 25.02], [-10.54, 0.85, 23.61], [-10.55, -4.12, 23.7], [-8.26, -3.31, 22.29], [-8.16, 1.69, 22.24], [-10.63, -4.07, 21.08], [-10.48, 0.77, 20.82], [-12.9, 0.02, 33.2], [-10.55, -1.63, 33.08], [-3.5, 5.78, 32.03], [-12.92, -2.44, 32.03], [-10.56, -1.63, 30.5], [-12.9, 0.02, 30.56], [-12.91, -2.45, 29.15], [-3.51, 5.79, 29.15], [-12.9, 0.02, 27.79], [-10.55, -1.63, 27.79], [-3.52, 5.8, 26.4], [-12.9, -2.46, 26.4], [-10.54, -1.62, 25.02], [-12.9, 0.02, 25.01], [-12.9, -2.45, 23.7], [-3.53, 5.78, 23.61], [-12.9, 0.01, 22.21], [-10.49, -1.59, 22.24], [-1.25, -0.73, 20.81], [-12.8, -2.5, 21.08], [-3.52, 3.32, 33.2], [-1.17, 1.67, 33.08], [-5.84, 2.48, 32.03], [-3.54, 0.86, 32.03], [-1.18, 1.67, 30.5], [-3.52, 3.32, 30.56], [-3.52, 0.85, 29.15], [-5.86, 2.49, 29.15], [-3.52, 3.32, 27.79], [-1.17, 1.67, 27.79], [-5.86, 2.49, 26.4], [-3.52, 0.84, 26.4], [-1.19, 1.65, 25.02], [-3.53, 3.31, 25.01], [-3.54, 0.83, 23.6], [-5.85, 2.49, 23.63], [-3.47, 3.34, 22.28], [-1.23, 1.62, 22.24], [-5.74, 2.56, 20.9], [-3.6, 0.63, 20.78], [-5.87, 0.02, 33.2], [-3.52, -1.63, 33.08], [-8.19, -0.82, 32.03], [-5.89, -2.44, 32.03], [-3.52, -1.63, 30.5], [-5.86, 0.02, 30.56], [-5.87, -2.45, 29.15], [-8.2, -0.81, 29.15], [-5.86, 0.02, 27.79], [-3.52, -1.63, 27.79], [-8.21, -0.81, 26.4], [-5.86, -2.46, 26.4], [-3.52, -1.63, 25.04], [-5.86, 0.02, 25.01], [-5.88, -2.46, 23.63], [-8.18, -0.8, 23.6], [-5.87, 0.01, 22.25], [-3.56, -1.66, 22.24], [-8.14, -0.61, 20.78], [-5.99, -2.53, 20.89]], "largest_force_eV_per_A": 0.032}, "run_times": ["structure search with the learned potential PET-MAD and D3 (176 atoms): 374 s on 16 vCPUs (AMD EPYC).", "r²SCAN+rVV10 relaxation of a slab in our DFT code, 7 runs (80 to 176 atoms): 66 to 558 s each on 16 vCPUs (AMD EPYC, Intel Xeon).", "r²SCAN+rVV10 single point of a slab in our DFT code, 3 runs (176 atoms): 341 to 439 s each on 60 vCPUs (AMD EPYC, Intel Xeon).", "r²SCAN+rVV10 single point of a slab in our DFT code, 4 runs (80 to 96 atoms): 120 to 252 s each on 16 vCPUs (AMD EPYC, Intel Xeon)."]}